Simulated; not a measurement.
{"formula": "La8CoSn2", "space_group": "C2/m", "property": "altermagnetism and spin splitting", "method": {"name": "r²SCAN", "program": "dft", "known_error": "Its classing of a given order agreed with a second analysis for all 137 antiferromagnets in our tests, so it is as sure as the calculated order and structure."}, "notes": ["The values leave out spin–orbit coupling.", "The remaining notes are on the crystal's structure and ground state.", "r²SCAN puts the magnetic metals Cr, Fe and Co too low in energy beside many of their compounds, so one that has been made can seem unstable, most of all where that element is among its competing phases."], "caution": "The crystal's structure or ground state is in some doubt; see the notes after the results.", "structure": {"cell": {"a": 18.872, "b": 5.618, "c": 6.808, "beta": 109.07}, "sites": [["La", "4i", 0.0839, 0, 0.7839], ["La", "4i", 0.145, 0, 0.3548], ["La", "4i", 0.2791, 0, 0.8205], ["La", "4i", 0.4975, 0, 0.7812], ["Co", "2a", 0, 0, 0], ["Sn", "4i", 0.3322, 0, 0.3517]], "relaxed_in": "r²SCAN", "starting_structure": "a calculated one from the Alexandria database"}, "values": {"is_altermagnet": false, "largest_spin_moment_within_a_sphere_μB": 0.47}, "ground_state": {"method": "r²SCAN", "program": "dft", "energy_above_hull_meV_per_atom": 42, "magnetic_order": "antiferromagnetic"}, "notes_on_the_results": {"notes": ["In the calculated order, spins are parallel out to 5.62 Å, and opposed in all of the Co–Co pairs at 6.81 Å and in all at 8.83 Å. The real crystal's pattern can be another.", "It isn't an altermagnet, since a translation takes one spin's atoms to the other's, which makes the two spins' bands the same at every k-point. None of the orders that were searched is one.", "The remaining notes are on the crystal's structure and ground state.", "DFT often gives a metal weak moments that the real one lacks, so this one's may not be real."]}}